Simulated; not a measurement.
{"formula": "V6O7F5", "space_group": "P1", "property": "electric field gradients and quadrupole couplings", "method": {"name": "r²SCAN+U (U = 1 eV on V)", "program": "dft", "known_error": "In our tests on 74 crystals, none a known magnet or with a U, 83 quadrupole couplings lay typically 10% from the measured ones, but small ones can be far off, and in four salts with nearly degenerate d orbitals Fe's Mössbauer splittings were mostly 1.6 to 3 times too large."}, "notes": ["The gradients are for atoms at rest. Vzz is the tensor's principal value of largest size. A coupling is the size of eQVzz/h, for the isotope's tabulated quadrupole moment Q (Stone, IAEA, INDC(NDS)-0833, 2021). A site's number counts its element's sites in the structure's order.", "The gradients are those of the magnetic state, whose order, uneven filling of the orbitals or slight distortion can give a site a gradient or an asymmetry that the structure's symmetry forbids. Where it makes a site's atoms differ, the largest is given. An NQR line leaves out the hyperfine field of that order, which would split it.", "The remaining notes are on the crystal's structure and ground state.", "In our tests on oxides, the gap in r²SCAN with a U missed measured ones by 0.5 eV on average, and was about as often too wide as too narrow.", "r²SCAN+U can choose the wrong magnetic order, or give one to a crystal that really has none."], "caution": "Some of these results are doubtful; see the notes after them.", "structure": {"cell": {"a": 4.582, "b": 5.511, "c": 7.658, "alpha": 86.21, "beta": 89.74, "gamma": 89.89}, "sites": [["V", "1a", 0, 0, 0], ["V", "1a", 0.0015, 0.3113, 0.6355], ["V", "1a", 0.0153, 0.6463, 0.3348], ["V", "1a", 0.5121, 0.1497, 0.3182], ["V", "1a", 0.5413, 0.4665, 0.9768], ["V", "1a", 0.5705, 0.8226, 0.6617], ["O", "1a", 0.2262, 0.3584, 0.4113], ["O", "1a", 0.3236, 0.1808, 0.0767], ["O", "1a", 0.7217, 0.1139, 0.5456], ["O", "1a", 0.7361, 0.7808, 0.8938], ["O", "1a", 0.8171, 0.6191, 0.5505], ["O", "1a", 0.8323, 0.9431, 0.2186], ["O", "1a", 0.8343, 0.2766, 0.8796], ["F", "1a", 0.2236, 0.0108, 0.7511], ["F", "1a", 0.2327, 0.682, 0.0945], ["F", "1a", 0.3205, 0.8529, 0.4347], ["F", "1a", 0.3249, 0.5174, 0.749], ["F", "1a", 0.7284, 0.443, 0.2138]], "relaxed_in": "r²SCAN+U (U = 1 eV on V)", "starting_structure": "a calculated one from the Materials Project"}, "values": {"sites": {"V1": {"Vzz_1e21_V_per_m2": -1.92, "asymmetry": 0.15, "Vzz_axis": "at 40° to its shortest bond (to O)", "isotope": "51V", "quadrupole_coupling_size_MHz": 2.41, "highest_NQR_line_MHz": 0.515}, "V2": {"Vzz_1e21_V_per_m2": -6.43, "asymmetry": 0.2, "Vzz_axis": "at 85° to its shortest bond (to O)", "isotope": "51V", "quadrupole_coupling_size_MHz": 8.08, "highest_NQR_line_MHz": 1.72}, "V3": {"Vzz_1e21_V_per_m2": 5.18, "asymmetry": 0.6, "Vzz_axis": "at 16° to its shortest bond (to O)", "isotope": "51V", "quadrupole_coupling_size_MHz": 6.51, "highest_NQR_line_MHz": 1.34}, "V4": {"Vzz_1e21_V_per_m2": 5.08, "asymmetry": 0.82, "Vzz_axis": "at 88° to its shortest bond (to O)", "isotope": "51V", "quadrupole_coupling_size_MHz": 6.39, "highest_NQR_line_MHz": 1.27}, "V5": {"Vzz_1e21_V_per_m2": -5.14, "asymmetry": 0.49, "Vzz_axis": "at 88° to its shortest bond (to O)", "isotope": "51V", "quadrupole_coupling_size_MHz": 6.47, "highest_NQR_line_MHz": 1.35}, "V6": {"Vzz_1e21_V_per_m2": -6.8, "asymmetry": 0.51, "Vzz_axis": "at 88° to its shortest bond (to O)", "isotope": "51V", "quadrupole_coupling_size_MHz": 8.55, "highest_NQR_line_MHz": 1.78}, "O1": {"Vzz_1e21_V_per_m2": -2.95, "asymmetry": 0.56, "isotope": "17O", "quadrupole_coupling_size_MHz": 1.83, "highest_NQR_line_MHz": 0.521}, "O2": {"Vzz_1e21_V_per_m2": -2.72, "asymmetry": 0.81, "isotope": "17O", "quadrupole_coupling_size_MHz": 1.69, "highest_NQR_line_MHz": 0.46}, "O3": {"Vzz_1e21_V_per_m2": -1.41, "asymmetry": 0.49, "isotope": "17O", "quadrupole_coupling_size_MHz": 0.875, "highest_NQR_line_MHz": 0.252}, "O4": {"Vzz_1e21_V_per_m2": -2.38, "asymmetry": 0.85, "isotope": "17O", "quadrupole_coupling_size_MHz": 1.47, "highest_NQR_line_MHz": 0.399}, "O5": {"Vzz_1e21_V_per_m2": -2.69, "asymmetry": 0.7, "isotope": "17O", "quadrupole_coupling_size_MHz": 1.66, "highest_NQR_line_MHz": 0.463}, "O6": {"Vzz_1e21_V_per_m2": 1.85, "asymmetry": 0.93, "isotope": "17O", "quadrupole_coupling_size_MHz": 1.15, "highest_NQR_line_MHz": 0.306}, "O7": {"Vzz_1e21_V_per_m2": -2.17, "asymmetry": 0.62, "isotope": "17O", "quadrupole_coupling_size_MHz": 1.34, "highest_NQR_line_MHz": 0.378}, "F1": {"Vzz_1e21_V_per_m2": -6.61, "asymmetry": 0.61}, "F2": {"Vzz_1e21_V_per_m2": -7.35, "asymmetry": 0.65}, "F3": {"Vzz_1e21_V_per_m2": -7.93, "asymmetry": 0.48}, "F4": {"Vzz_1e21_V_per_m2": -6.97, "asymmetry": 0.74}, "F5": {"Vzz_1e21_V_per_m2": -8.42, "asymmetry": 0.51}}}, "ground_state": {"method": "r²SCAN+U", "program": "dft", "energy_above_hull_meV_per_atom": 30, "magnetic_order": "ferromagnetic"}, "notes_on_the_results": {"notes": ["By Löwdin's projections, V2's d orbitals hold 3.25 electrons, and dxy + dx²−y² − (dxz + dyz)/2 − dz² is −0.36, with z along the axis of Vzz; V3's d orbitals hold 3.22 electrons, and dxy + dx²−y² − (dxz + dyz)/2 − dz² is +0.26, with z along the axis of Vzz; V6's d orbitals hold 3.24 electrons, and dxy + dx²−y² − (dxz + dyz)/2 − dz² is −0.37, with z along the axis of Vzz. These counts move charge from anions to cations, so they compare only between sites with like neighbours, and to about 0.03 electron. A positive imbalance makes Vzz more positive, but uneven p orbitals, which aren't counted, often outweigh it.", "Where the asymmetry is near 1, Vzz's sign and axis say little.", "The remaining notes are on the crystal's structure and ground state.", "The electrons with a U may settle in several states, and this is the lowest that a search found in this cell."]}, "run_times": {"this_property": ["r²SCAN+U single point with electric field gradients, 2 runs (18 atoms, spin-polarised): 6.5 min (480 k-points) and 15 min (980 k-points) on 16 vCPUs (Intel Xeon).", "r²SCAN+U single point (18 atoms, 480 k-points, spin-polarised): 4.8 min on 16 vCPUs (Intel Xeon).", "Together these used 7.0 vCPU-hours."]}}